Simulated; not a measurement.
{"formula": "Sc2MoGa5", "space_group": "I4mm", "property": "Bader charges", "method": {"name": "r²SCAN, with Bader's analysis of the density", "program": "our DFT code", "known_error": "In our tests on over 100 crystals, our DFT code's and VASP's mean charges of an element differed by 0.01 e in the median, and by about 0.3 e at most, in perchlorates, where our DFT code's match a calculation with all the electrons."}, "notes": ["Sites are numbered by element in the order of the structure's list, and are given only where an element's atoms differ by 0.05 e or more.", "A Bader charge is not an oxidation state: in a salt it's usually smaller, and in an alloy it also counts how the atoms share the space.", "Our own script averages the atoms' charges, and gives any maximum of the density on a bond between two like atoms of a non-metal or metalloid to those atoms.", "Electrons between the atoms, as in an electride, count as an atom's unless the density has a maximum there."], "values": {"mean_charges_e": {"Sc": 1.43, "Mo": -0.05, "Ga": -0.56}, "charges_of_unlike_sites_e": {"Ga1": -0.28, "Ga2": -0.64}, "mean_basin_volumes_Å3": {"Sc": 11.2, "Mo": 19.5, "Ga": 18.2}}, "structure": {"cell": {"a": 6.186, "c": 6.944}, "sites": [["Sc", "4b", 0, 0.5, 0], ["Mo", "2a", 0, 0, 0.0912], ["Ga", "2a", 0, 0, 0.4636], ["Ga", "8c", 0.2099, 0.2099, 0.7544]], "relaxed_in": "r²SCAN", "starting_structure": "a calculated one from the Alexandria database"}, "ground_state": {"method": "r²SCAN", "program": "our DFT code", "energy_above_hull_meV_per_atom": 88, "magnetic_order": "none"}, "run_times": {"this_property": ["Our DFT code, r²SCAN single point with Bader charges (8 atoms, 9×9×9 k-mesh): 24 s on 4 vCPUs (Intel Xeon)."]}}